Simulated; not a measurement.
{"formula": "SrAu6Ge2", "space_group": "P4/mmm", "property": "band gap", "method": {"name": "HSE06, without phonons or spin–orbit coupling", "program": "dft", "known_error": "In our tests HSE06 closed several narrow gaps, of up to 0.3 eV, and an optical one of 0.75 eV. A zero can also be false where the real crystal has a lower symmetry."}, "values": {"band_gap_eV": 0.0, "band_gap_with_spin_orbit_eV": null}, "structure": {"cell": {"a": 4.594, "c": 8.445}, "sites": [["Sr", "1a", 0, 0, 0], ["Au", "1b", 0, 0, 0.5], ["Au", "1d", 0.5, 0.5, 0.5], ["Au", "4i", 0, 0.5, 0.2907], ["Ge", "2h", 0.5, 0.5, 0.1509]], "relaxed_in": "r²SCAN", "starting_structure": "a guess, made by putting other elements into a known structure and scaling its cell"}, "ground_state": {"method": "r²SCAN", "program": "dft", "energy_above_hull_meV_per_atom": 37, "band_gap_eV": 0.0, "band_gap_with_spin_orbit_eV": 0.0, "magnetic_order": "none"}, "notes_on_the_results": {"notes": ["HSE06 with spin–orbit coupling wasn't run, since so plain a metal would have no gap with it either."]}, "run_times": {"this_property": ["HSE06 single point with band energies (9 atoms, 108 k-points, bands at 11 k-points): 22 s on 16 vCPUs (AMD EPYC)."]}}